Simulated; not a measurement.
{"formula": "TlAgCaF6", "space_group": "P4_2nm", "property": "Bader charges", "method": {"name": "r²SCAN, with Bader's analysis of the density", "program": "our DFT code", "known_error": "In our tests on over 100 crystals, our DFT code's and VASP's mean charges of an element differed by 0.01 e in the median, and by about 0.3 e at most, in perchlorates, where our DFT code's match a calculation with all the electrons."}, "notes": ["A Bader charge is not an oxidation state: in a salt it's usually smaller, and in an alloy it also counts how the atoms share the space.", "Our own script averages the atoms' charges, and gives any maximum of the density on a bond between two like atoms of a non-metal or metalloid to those atoms.", "The values leave out spin–orbit coupling.", "The remaining notes are on the crystal's structure and ground state.", "r²SCAN puts Cu's and Ag's filled d levels too high, so such a compound's gap is typically 1 to 2 eV too narrow, and can close."], "structure": {"cell": {"a": 5.243, "c": 10.767}, "sites": [["Tl", "2a", 0, 0, 0], ["Ag", "2a", 0, 0, 0.3338], ["Ca", "2a", 0, 0, 0.6662], ["F", "4c", 0.181, 0.181, 0.839], ["F", "4c", 0.1987, 0.1987, 0.1491], ["F", "4c", 0.2081, 0.2081, 0.5129]], "relaxed_in": "r²SCAN", "starting_structure": "a calculated one from the Alexandria database"}, "values": {"mean_charges_e": {"Tl": 1.94, "Ag": 0.82, "Ca": 1.7, "F": -0.74}, "mean_basin_volumes_Å3": {"Tl": 15.4, "Ag": 20.4, "Ca": 12.1, "F": 16.7}}, "ground_state": {"method": "r²SCAN", "program": "our DFT code", "energy_above_hull_meV_per_atom": 49, "magnetic_order": "none"}, "run_times": {"this_property": ["Our DFT code, r²SCAN single point with Bader charges (18 atoms, 128 k-points): 27 s on 4 vCPUs (Intel Xeon)."]}}